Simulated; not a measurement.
{"fragment": "HCHO", "formula": "CH2O", "covered_by": "PhEt*, 3 in the cell, or 1.7 a nm²", "abbreviations": {"PhEt": "ethylbenzene, C8H10"}, "face": "Mo(110)", "about": "Part of a network of reactions for the thermal atomic layer deposition of Mo on itself. The slab was cut from the crystal at rev-vdW-DF2's lattice (a = 3.149 Å), and is 6.7 Å thick, with its lowest 50% of atoms held. In rev-vdW-DF2's tests of this slab with Cl, CO and an adatom, a finer k-mesh than the energies' moved an energy of adsorption by up to 0.03 eV (1.5%), a wider cell (where the site was the same) by 0.02 eV (0.8%), and more held layers by 0.02 eV (0.9%), where the percentages are of those energies' mean size. ", "method": "Plane-wave PAW DFT in our DFT code. rev-vdW-DF2 made the structures and vibrations, from starts that learned potentials proposed, and r²SCAN+rVV10, optB88-vdW and RPBE are single points on those structures. optB88-vdW is close kin to rev-vdW-DF2, so their agreement shows little. RPBE has no dispersion, so it binds large fragments too weakly, to the slab and to each other. A star marks what is adsorbed. Energies are electronic, with no zero-point energy unless they say so. PET-MAD ran with D3 dispersion. The slab is Mo100, with its lowest 50 atoms held, in a cell of 1.75 nm² by 25 Å, with a dipole correction. Its k-mesh is 2×2 shifted for structures and 3×3 for energies, which are extrapolated from a Gaussian smearing of 0.2 eV. Each energy had a search for lower electronic states. rev-vdW-DF2's also tested for a magnet, and the other methods have spin only where it found one. In a bond or a structure the slab's atoms are marked (s) and the layer's (l), and z is from the slab's highest atom under the layer alone. Atoms count as bonded within 1.22 times the sum of their covalent radii plus 0.1 Å, and hollows of different stacking aren't told apart. Wavenumbers are with the slab held still, so by the reduced mass the stretch of a bond to one of its atoms is too low, by up to about half where that atom is much the lighter. The layer is held still too, so the stretch of a heavy atom's bond to one of its light atoms can be several times too low. The layer's copies are spectators, and whatever the equation names is added to them. Every structure has that same count, which stay whole on the slab but are arranged anew, and its energy is taken against the layer alone, as its own search arranged it, which needn't be the lowest way. What is added can squeeze the spectators into the rest of a small cell, which can cost more than on a wide face at this coverage. Only a metal atom that is added, bare or in a complex, may bond to spectators, and not if one of its ligands is their like. Any other bond to one counts as another species, and so as another step. Whether such a layer would form, or last at a process's temperature, isn't tested here.", "the_layer_alone_in_rev-vdW-DF2": {"copies_by_their_bonds": {"C to 1 Mo (×3); C to 2 Mo (×2); C to 3 Mo": 3}}, "known_errors": ["Against 9 binding energies of H, O and small molecules on Ru, Rh and Ir, derived from measurements, the mean absolute error was 0.33 eV (29% of the mean size) in rev-vdW-DF2, 0.49 (43%) in r²SCAN+rVV10, 0.33 (29%) in optB88-vdW and 0.29 (25%) in RPBE. In rev-vdW-DF2, all of them were too strong. RPBE's error is mostly that of NH₃ and two alkanes, which it binds too weakly or not at all. In rev-vdW-DF2, 7 differences between them of over 0.2 eV (0.61 on average) were 25% off, and 100% had the right sign. So rev-vdW-DF2 missed our pass mark (0.2 eV and 25%, with differences under 50% off and 85% right in sign). Trends between faces are barely tested. No measured case had a halogen, a precursor or a large ligand, or was on Mo or a compound.", "That check is of clean faces. Among spectators only two values were checked, water's binding among O on Ru and CO's barrier to burning among O on Rh (with 0.44 of a layer, against the measured 0.5), and the mean absolute error was 0.18 eV (20% of the mean size) in rev-vdW-DF2, 0.33 (37%) in r²SCAN+rVV10, 0.18 (21%) in optB88-vdW and 0.27 (30%) in RPBE. These are too few for a pass.", "A lower arrangement may exist. A fragment that is no step's reactant has seldom had such a start.", "Of 161 random states and tops on covered faces, a search twice as long from another seed found one lower by over 0.1 eV for 29 (18%), by 1.12 eV at most, and only a higher one for 25. It found one for 1 of the 2 that had none.", "In 14 random cases with no spin in the narrower cells, VASP's r²SCAN+rVV10 gave the saddles' heights over their two ends within 0.008 eV of this program's on average (1.0% of their mean size), and 0.04 eV at worst."], "search": "The learned potential PET-MAD relaxed 73 starts, and then 48 changes to the lowest. Another learned potential relaxed the lowest again. DFT relaxed 4 of the proposed structures.", "reaction": "HCHO(g) → HCHO*", "its_energy_eV": {"covered": {"rev-vdW-DF2": -2.37, "r²SCAN+rVV10": -2.66, "optB88-vdW": -2.33, "RPBE": -1.42, "range": "1.24 eV, 56% of their mean size (0.33 eV without RPBE)", "signs": "agree"}, "clean": {"rev-vdW-DF2": -2.39, "r²SCAN+rVV10": -2.68, "optB88-vdW": -2.33, "RPBE": -1.57}}, "rise_from_the_clean_face_eV": {"rev-vdW-DF2": 0.02, "r²SCAN+rVV10": 0.02, "optB88-vdW": 0.01, "RPBE": 0.15, "range": "0.14 eV, of values near zero (0.01 eV without RPBE)", "signs": "too near zero to tell"}, "in_rev-vdW-DF2": {"bonded": "C to 3 Mo; H to 1 Mo; O to 2 Mo", "bonded_on_the_clean_face": "C to 3 Mo; H to 1 Mo; O to 2 Mo", "bonds_to_the_slab_Å": {"C1–Mo(s)": [2.3, 2.49, 2.51], "H3–Mo(s)": [2.08], "O4–Mo(s)": [2.1, 2.24]}, "own_bonds_Å": {"C1–H2": 1.11, "C1–H3": 1.15, "C1–O4": 1.43}, "bader_charge_e": -1.04, "bader_charges_e": {"C1": 0.02, "H2": 0.03, "H3": -0.03, "O4": -1.06}, "work_function_eV": {"the_layer_alone": 3.58, "with_it": 3.56}, "wavenumbers_cm-1": "185 210 315 381 437 502 857 1082 1156 1359 2398 2911", "to_the_nearest_spectators_Å": ["H2–H(l) 2.13", "O4–H(l) 2.59", "O4–H(l) 2.79"], "structure_Å": "C1 0.00 0.00 1.59; H2 -0.37 0.64 2.42; H3 -0.32 -1.07 1.88; O4 1.43 0.03 1.54; Mo(s) 1.30 1.26 -0.16; Mo(s) -0.55 -1.38 -0.17; Mo(s) -1.38 1.19 -0.10; Mo(s) 2.24 -1.29 -0.08; H(l) -2.49 0.63 2.58; H(l) 1.94 -2.19 2.78; H(l) 1.86 2.48 2.81"}, "notes": ["Some of the clean face's values are from a cell of another width."], "run_times": ["a search for a fragment's layers with the learned potential PET-MAD (226 atoms): 3,383 s on 16 vCPUs (AMD EPYC).", "anneals by molecular dynamics, and relaxations with a learned potential, and not DFT (154 atoms): 136 s on one shared H100.", "relaxations with a learned potential, and not DFT, 2 runs (154 to 158 atoms): 2 s each on one shared H100.", "rev-vdW-DF2 relaxation of a slab in our DFT code, 9 runs (154 to 158 atoms): 256 to 563 s each on 16 vCPUs (AMD EPYC, Intel Xeon).", "a run of our DFT code that needed more memory, 2 runs (154 to 158 atoms): 186 to 358 s each on 16 vCPUs (AMD EPYC).", "rev-vdW-DF2 single point on a slab in our DFT code, with a search for lower electronic states, 2 runs (154 to 158 atoms): 259 to 494 s each on 32 vCPUs (AMD EPYC, Intel Xeon).", "a search for a fragment's poses with the learned potential PET-MAD (104 atoms): 108 s on 16 vCPUs (AMD EPYC).", "a search for a fragment's poses among spectators with the learned potential PET-MAD (158 atoms): 1,014 s on 16 vCPUs (AMD EPYC).", "rev-vdW-DF2 single point on a slab in our DFT code, with a search for lower electronic states, 2 runs (154 atoms): 61 to 548 s each on 16 vCPUs (AMD EPYC).", "r²SCAN+rVV10 single point on a slab in our DFT code, with a search for lower electronic states, 2 runs (154 to 158 atoms): 332 to 622 s each on 16 vCPUs (AMD EPYC, Intel Xeon).", "optB88-vdW single point on a slab in our DFT code, with a search for lower electronic states, 2 runs (154 to 158 atoms): 117 to 189 s each on 16 vCPUs (AMD EPYC, Intel Xeon).", "RPBE single point on a slab in our DFT code, with a search for lower electronic states, 2 runs (154 to 158 atoms): 88 to 114 s each on 16 vCPUs (AMD EPYC).", "rev-vdW-DF2 force constants of an adsorbate by finite differences in our DFT code (158 atoms): 1,032 s on 16 vCPUs (AMD EPYC)."]}